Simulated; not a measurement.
{"formula": "La2YScTe4", "space_group": "P2/m", "property": "optical response and colour of a metal", "method": {"name": "r²SCAN+rVV10", "program": "dft", "known_error": "In our tests on 21 metals, its reflectance near 633 nm missed the measured one by 4 percentage points in the median, but by 19 to 28 in copper, TiN and AuAl₂, and in an earlier test by 38 in VN."}, "notes": ["The spectrum is that of independent particles, without local fields or spin–orbit coupling. The free electrons' damping isn't calculated, but taken as 0.1 eV. The transitions between bands are smeared by 0.1 eV, and their lifetimes, which would smooth peaks and dips, are left out.", "A reflectance is a flat surface's at normal incidence, and the colour is that of its mirror reflection in daylight. They and ε are means over polarisations. The film is free-standing and has that mean ε, and the sunlight is AM1.5G. The sphere is far smaller than the wavelength, and a value for a range is a mean over photon energy. The dip is the lowest clear local minimum from 390 to 750 nm, and its place is only rough.", "r²SCAN+rVV10 misplaces the f levels of La, so the transitions from or to them are unreliable.", "The lowest plasmon is taken as the first energy at which ε₁ rises through zero with an ε₂ under 2, or under 5 if that zero is sharp. The strongest peak of energy loss can lie far higher. Over 8 eV ε₁ often grazes zero, so the plasmon can be many eV wide, and another zero could have counted. Its energy hasn't been tested against measurement."], "values": {"unscreened_plasma_energy_of_free_electrons_eV": 4.61, "least_unscreened_plasma_energy_over_polarisations_eV": 4.5, "polarisation_of_plasmon_and_onset": "none, as they are those of the mean ε", "lowest_plasmon_eV": 15.06, "interband_onset_eV": null, "reflectance_percent": {"450 nm": 15, "550 nm": 16, "633 nm": 30, "650 nm": 32}, "permittivity_at_633_nm": {"ε1": -0.54, "ε2": 3.5}, "dip_in_reflectance": {"wavelength_nm": 500, "reflectance_percent": 12}, "interband_ε2": {"0.5 eV": 16, "0.75 eV": 5.2, "1 eV": 3.7, "1.25 eV": 3.3, "1.5 eV": 3.1, "2 eV": 3.1, "3 eV": 2.8, "5 eV": 9.4}, "plasmonic_quality_−ε1/ε2_at_633_nm": 0.16, "colour_CIELAB": {"L*": 50, "a*": 18, "b*": 7, "C*": 19}, "sunlight_absorbed_by_an_opaque_piece_percent": 50, "daylight_through_a_10_nm_film_percent": 75, "width_of_hyperbolic_range_eV": 0.0, "absorption_of_a_small_sphere_in_water_um2_per_um3": {"400 to 700 nm": 20, "700 to 1350 nm": 22}, "mean_interband_ε2_from_800_to_2500_nm": 4.9}, "structure": {"cell": {"a": 7.559, "b": 4.373, "c": 7.748, "beta": 109}, "sites": [["La", "1a", 0, 0, 0], ["La", "1e", 0.5, 0.5, 0], ["Y", "1f", 0, 0.5, 0.5], ["Sc", "1g", 0.5, 0, 0.5], ["Te", "2m", 0.2497, 0, 0.7279], ["Te", "2n", 0.2657, 0.5, 0.2765]], "relaxed_in": "r²SCAN+rVV10", "starting_structure": "a calculated one from the Alexandria database"}, "ground_state": {"method": "r²SCAN+rVV10", "program": "dft", "energy_above_hull_meV_per_atom": 37, "magnetic_order": "none"}, "notes_on_the_results": {"notes": ["The free electrons' plasma energy is 4.61 eV (4.8 nearly perpendicular to the ab plane, 4.5 at 5° from a and 4.5 along b). The mean ε₁ first rises through zero at 2.06 eV, but with an ε₂ of 3.2 that is too damped to count as a plasmon. With such a loss a zero counts only if its width is under a fifth of its energy, and this one's width is 1.17 eV. The lowest zero that is sharp, or has little loss, is the plasmon at 15.06 eV.", "Up to 8 eV, the mean ε₂ of the transitions between bands has a local peak of 9.7 at 4.8 eV. It is already over 1 at 0.3 eV, the lowest energy that is looked at, so no onset is given. A clear window, in which it stays under 1 just above the plasmon, is looked for only where the plasmon lies under 5 eV.", "At 633 nm, depending on the polarisation, the reflectance runs from 26 to 32%, a contrast of 6 points.", "Between 0.5 and 5 eV, a small sphere of it in water absorbs with its most prominent peak at 1.64 eV, where its cross-section for each volume is 52 μm² per μm³ and ε is −3.3 + 2.6i for the polarisation that absorbs most. The sphere's plasmon needs ε₁ near −3.5 and a small ε₂.", "From 6.28 eV to 6.67 eV, ε₁ is negative for one polarisation and positive for another, and that is the widest of several such stretches. But to count as hyperbolic it has to be larger in size than ε₂ in both, and no such range is 0.05 eV wide. Within that stretch it comes nearest at 6.41 eV, where ε is −0.48 + 8.0i at 31° from c and 0.41 + 7.0i along b."]}, "run_times": {"this_property": ["r²SCAN+rVV10 single point with independent-particle optics (8 atoms, 250 k-points, 156 bands, k·p interpolation between the k-points): 50 s on 16 vCPUs (AMD EPYC)."]}}